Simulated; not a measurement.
{"formula": "Ba2Zr7O16", "space_group": "R-3", "property": "point defect", "of": {"defect": "Nb on Zr's site", "site": ["Zr", "3a", 0, 0, 0]}, "method": {"name": "HSE06 supercell at one k-point, with the atoms held where r²SCAN left them after a search in PBEsol, and corrected for its size", "program": "VASP 6.6.1, with our DFT code for the band gap and the permittivities, and pydefect 0.10.1 for the correction"}, "notes": ["VASP then ran HSE06 on four of the defect's structures and on the perfect cell, with the atoms held. Those are the states that were stable in r²SCAN or might become so, with any other spin that lay lowest in PBEsol but that neither of the two could hold, and the hybrid hasn't tested any other charge. The valence-band top is the perfect cell's highest level, moved by r²SCAN's step from its k-point to the true top, and the gap of 5.4 eV is HSE06's by our DFT code.", "Each charge's spin was chosen at a k-point that splits degenerate levels, and in PBEsol unless another came close there, so a higher one may be the true one. Only the nearest neighbours are listed, so longer bonds may be left out.", "The remaining notes are on the crystal's structure and ground state.", "The gap in r²SCAN is typically 20 to 30% too narrow, by our tests."], "caution": "Some of these results are doubtful; see the notes after them.", "structure": {"cell": {"a": 6.479, "c": 27.197}, "sites": [["Ba", "6c", 0, 0, 0.3337], ["Zr", "3a", 0, 0, 0], ["Zr", "18f", 0.0021, 0.3689, 0.8837], ["O", "6c", 0, 0, 0.2342], ["O", "6c", 0, 0, 0.4315], ["O", "18f", 0.0054, 0.2693, 0.9551], ["O", "18f", 0.0132, 0.2889, 0.1374]], "relaxed_in": "r²SCAN", "starting_structure": "a calculated one from the Materials Project"}, "values": {"host_band_gap_eV": 5.42, "stable_charges": [1, 0, -1, -2], "transition_levels": [{"charges": "+1/0", "above_valence_band_eV": 4.21, "below_conduction_band_eV": 1.21}, {"charges": "0/-1", "above_valence_band_eV": 4.67, "below_conduction_band_eV": 0.75}, {"charges": "-1/-2", "above_valence_band_eV": 5.23, "below_conduction_band_eV": 0.19}]}, "ground_state": {"method": "r²SCAN", "program": "our DFT code", "energy_above_hull_meV_per_atom": 34, "magnetic_order": "none"}, "notes_on_the_results": {"notes": ["Charges from +1 to −3 were calculated, in a supercell of 75 atoms whose images lie 9.8 Å apart. There, at one mean-value k-point, away from Γ, VASP relaxed 16 defect structures with PBEsol, and then, with r²SCAN, the best at each charge that the defect held. A relaxation stops, often at its first step in the second functional, once it is predicted to gain under 4 meV more in the first or 8 meV in the second, and that gain is counted. One that runs out of steps may have up to 50 meV left. The size correction (after Kumagai and Oba) uses a static permittivity of 21 to 24 by axis. Of two sites it is on the one that is lowest at a charge of +1, by 0.50 eV in PBEsol. Its other charges were started only there, and on another site its levels may differ.", "As the Fermi level rises through the gap, the defect's charge goes from +1 to 0, then −1, then −2. (+1/0) lies 4.21 eV above the valence-band top and 1.21 eV below the conduction-band bottom. (0/−1) lies 4.67 eV above the valence-band top and 0.75 eV below the conduction-band bottom. (−1/−2) lies 5.23 eV above the valence-band top and 0.19 eV below the conduction-band bottom.", "Counting from the valence-band top, the study from r²SCAN's energies, in the same gap, has (+1/0) at 4.29 eV; (0/−1) at 4.66 eV; (−1/−2) at 5.05 eV.", "At a charge of +1, it has 6 O at 2.03 Å, where Zr had 6 O at 2.12 Å. At a charge of 0, with one unpaired electron and 86% of the atoms' spin on one Nb, it has 6 O at 2.08 Å, where Zr had 6 O at 2.12 Å. At a charge of −1, with two unpaired electrons and 83% of the atoms' spin on one Nb, it has 6 O at 2.11 to 2.17 Å, where Zr had 6 O at 2.12 Å. At a charge of −2, with three unpaired electrons and 74% of the atoms' spin on one Nb, it has 6 O at 2.18 Å, where Zr had 6 O at 2.12 Å.", "Where Nb has a partly filled d or f shell, its levels are less sure, since its structures and spins come from semilocal functionals, and a hybrid too can misplace such a shell. That near the conduction-band bottom, and at so high a charge, (−1/−2) may not lie in the gap at all, given the error of the correction for the cell's size.", "In the study in r²SCAN, the last electron at a charge of −2 is bound hardly more deeply, if at all, than one that traps itself in the perfect crystal, which gains perhaps 0.23 eV with its self-interaction avoided. So it may belong or pass to the host, and that charge may not be stable. HSE06 often makes so wide a gap too narrow, by a few tenths of an eV or, in the widest, by over 2 eV, so levels may lie further from one edge or both than is given, and one just inside the true gap may be missed."], "on_the_method": {"known_error": "Twenty donors' levels were 0.13 eV from measured ones on average, but the eight deeper than 0.1 eV were 0.3 off and the worst 1.2."}}, "run_times": {"this_property": ["Our DFT code, r²SCAN single point (25 atoms, 32 k-points): 13 s on 4 vCPUs (Intel Xeon Platinum 8259CL).", "Our DFT code, HSE06 single point with band energies (25 atoms, 25 k-points, bands at 4 k-points): 82 s on 16 vCPUs (AMD EPYC).", "Our DFT code, r²SCAN single point with band energies (25 atoms, 81 k-points, bands at 4 k-points): 16 s on 4 vCPUs (AMD EPYC).", "Our DFT code, r²SCAN DFPT Γ-point phonons, permittivity and Born charges with their ground state (25 atoms, 32 k-points, further k-points of its own for the field's response): 55 s on 16 vCPUs (Intel Xeon).", "pydefect, finite-size charge corrections, 21 runs: 2 to 3 s each on 4 vCPUs, summing to 51 s.", "Its runs, timed or not, include those on the perfect crystal, and the semilocal search for the defect's structures."]}}